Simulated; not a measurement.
{"formula": "TeO2", "space_group": "P4_12_12", "property": "point defect", "of": {"defect": "interstitial H"}, "method": {"name": "HSE06 supercell at one k-point, with the atoms relaxed from where r²SCAN left them after a search in PBEsol, and corrected for its size, with r²SCAN's changes of energy in a larger supercell of 96 atoms", "program": "VASP 6.6.1, with our DFT code for the band gap and the permittivities, and pydefect 0.10.1 for the correction", "known_error": "This sort of defect wasn't checked systematically, but donors' levels deeper than 0.1 eV were 0.3 eV from measured ones on average, and anion vacancies' 0.5 eV; those tests had no larger supercell and no relaxation in the hybrid."}, "notes": ["Charges from +1 to −1 were calculated, in a supercell of 48 atoms whose images lie 9.7 Å apart. There, at one mean-value k-point, away from Γ, VASP relaxed 13 defect structures with PBEsol, and then, with r²SCAN, the best at each charge that the defect held. A relaxation stops, often at its first step in the second functional, once it is predicted to gain under 4 meV more in the first or 8 meV in the second, and that gain is counted. One that runs out of steps may have up to 50 meV left. The size correction (after Kumagai and Oba) uses a static permittivity of 20 to 24 by axis.", "VASP then relaxed the perfect cell and five of the defect's structures in HSE06, on the same lattice. The perfect cell's atoms moved by up to 0.02 Å, which gained 0.11 eV, and the defect's structures were given the same moves beforehand. The valence-band top is the perfect cell's highest level, moved by r²SCAN's step from its k-point to the true top, and the gap of 4.2 eV is HSE06's by our DFT code. These values leave out spin–orbit coupling, which narrows the ground state's gap by 0.09 eV.", "Only the nearest neighbours are listed, so longer bonds may be left out.", "The remaining notes are on the crystal's structure and ground state.", "The gap in r²SCAN is typically 20 to 30% too narrow, by our tests."], "caution": "Some of these results are doubtful; see the notes after them.", "values": {"host_band_gap_eV": 4.16, "stable_charges": [1, -1], "transition_levels": [{"charges": "+1/-1", "above_valence_band_eV": 3.04, "below_conduction_band_eV": 1.12}]}, "structure": {"cell": {"a": 4.845, "c": 7.704}, "sites": [["Te", "4a", 0.0299, 0.0299, 0], ["O", "8b", 0.1388, 0.262, 0.184]], "relaxed_in": "r²SCAN", "starting_structure": "a measured one from the Crystallography Open Database"}, "ground_state": {"method": "r²SCAN", "program": "our DFT code", "energy_above_hull_meV_per_atom": 0, "magnetic_order": "none"}, "notes_on_the_results": {"notes": ["With r²SCAN, VASP also relaxed the states that are stable or nearly so in a larger supercell, of 96 atoms whose images lie 12.4 Å apart, and corrected them likewise. That changed their energies by +0.03 eV at +1, +0.04 eV at 0 and −0.05 eV at −1. HSE06 wasn't run in that cell, and its energies at those charges are given the same changes.", "As the Fermi level rises through the gap, the defect's charge goes from +1 to −1. (+1/−1) lies 3.04 eV above the valence-band top and 1.12 eV below the conduction-band bottom. It takes more than one electron at once (negative U), and there the charge 0 lies 0.39 eV higher.", "Counting from the valence-band top, the study from r²SCAN's energies, in the same gap, has (+1/−1) at 3.04 eV.", "At a charge of +1, it has 1 O at 0.97 Å. At a charge of −1, it has 1 O at 0.99 Å, and one O atom has moved 1.1 Å towards it.", "The defect's own relaxation in HSE06 gained 0.02 eV at +1, 0.03 eV at 0 and 0.03 eV at −1.", "From H₂ gas at 1000 K and 1 bar, whatever else that would form, H⁺ costs −1.62 eV with the Fermi level at the valence-band top.", "The following capture's numbers are only for information, and aren't settled, since one of its two states isn't counted as stable. At a charge of −1 the defect can capture a hole from the valence-band top, which frees 2.64 eV. The atoms then move, by 5.4 amu^½ Å in mass-weighted distance, and give 0.93 eV to phonons, so the emission peaks at 1.71 eV. Of that relaxation, 0.26 eV is the correction for the cell's size, mostly for the ions' polarisation beyond it. The motion and its forces are only those within the cell. By the forces that set off that motion, the phonons' mean energy is 51 meV, and so the Huang–Rhys factor is 18. That makes the band 0.51 eV wide at half its height in the cold, and 0.59 eV at 300 K. The two states' parabolas cross 0.78 eV up, which is the classical barrier to capture without light. Any error in HSE06's gap passes into these energies. This capture is at the level (0/−1), 2.64 eV above the valence-band top and 1.51 eV below the conduction-band bottom. That isn't among the levels above, since the state at a charge of 0 misses being stable by 0.39 eV where it comes nearest. In that state, with one unpaired electron and 65% of the atoms' spin on one Te, it has 1 O at 0.98 Å, and one O atom has moved 0.7 Å towards it.", "In r²SCAN the lowest state at a charge of −1 came from the proton's own structure, and lies 0.32 eV below the best from the other starting structures. From +1 to that state the H stays bonded to O, and one Te–O bond lengthens from 1.99 to 2.81 Å.", "HSE06 often makes so wide a gap too narrow, by a few tenths of an eV or, in the widest, by over 2 eV, so levels may lie further from one edge or both than is given, and one just inside the true gap may be missed.", "Another form of this crystal is 1 meV per atom lower, so this one may be unstable to a distortion that this supercell can't hold."]}, "run_times": {"this_property": ["Our DFT code, r²SCAN single point (12 atoms, 75 k-points): 4 s on 4 vCPUs (AMD EPYC).", "Our DFT code, HSE06 single point with band energies (12 atoms, 32 k-points, bands at 2 k-points): 31 s on 16 vCPUs (Intel Xeon).", "Our DFT code, r²SCAN single point with band energies (12 atoms, 108 k-points, bands at 4 k-points): 9 s on 4 vCPUs (Intel Xeon).", "Our DFT code, r²SCAN DFPT Γ-point phonons, permittivity and Born charges with their ground state (12 atoms, 75 k-points, 75-point k-mesh for the density and further k-points of its own for the field's response): 18 s on 16 vCPUs (AMD EPYC).", "pydefect, finite-size charge corrections, 26 runs: 2 to 3 s each on 4 vCPUs, summing to 57 s.", "Its runs, timed or not, include those on the perfect crystal, and the semilocal search for the defect's structures."]}}